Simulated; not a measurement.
{"formula": "Ba2CuF6", "space_group": "Cmce", "property": "band gap and magnetic moments under pressure", "method": {"name": "r²SCAN, from cells of slightly less and more volume with the shape and atoms relaxed, at 0 K", "program": "dft", "known_error": "In our tests of r²SCAN on nine mostly stiff crystals without moments, the gap's dE/d ln V was on average 1.0 eV from the measured one and its dE/dP 7 meV per GPa, though a soft crystal's error per GPa can be many times that, and those tests say nothing of a magnet's slopes."}, "notes": ["The remaining notes are on the crystal's structure and ground state.", "r²SCAN can choose the wrong magnetic order, or give one to a crystal that really has none."], "caution": "Some of these results are doubtful; see the notes after them.", "structure": {"cell": {"a": 15.785, "b": 5.831, "c": 5.925}, "sites": [["Ba", "8d", 0.35, 0, 0], ["Cu", "4a", 0, 0, 0], ["F", "8d", 0.1188, 0, 0], ["F", "8e", 0.25, 0.248, 0.25], ["F", "8f", 0, 0.2843, 0.1687]], "relaxed_in": "r²SCAN", "starting_structure": "a measured one from the Crystallography Open Database"}, "values": {"gap_slope_with_pressure_meV_per_GPa": -73.3, "gap_slope_with_log_volume_eV": 4.43, "least_direct_gap_slope_with_log_volume_eV": 4.41, "log_moment_slope_with_log_volume": 0.09, "hydrostatic_bulk_modulus_GPa": 60.5}, "ground_state": {"method": "r²SCAN", "program": "dft", "energy_above_hull_meV_per_atom": 0, "band_gap_eV": 1.65, "magnetic_order": "ferromagnetic", "kind_of_order_is_decided_in_this_method": false}, "notes_on_the_results": {"notes": ["With 2% less and more volume (steps of 0.02 in ln V), and the shape and atoms relaxed, in the same magnetic order, the pressure changes by +1.28 and −1.14 GPa, which is a bulk modulus of 60.5 GPa. Each 1% of volume changes a by 0.31%, b by 0.27% and c by 0.42%.", "The r²SCAN gap changes by −87 meV when squeezed and by +90 meV when stretched, so dE/d ln V is 4.43 eV and dE/dP is −73.3 meV per GPa.", "The least direct gap changes by −87 meV when squeezed and by +90 meV when stretched, so its dE/d ln V is 4.41 eV and its dE/dP is −72.9 meV per GPa.", "The integral of the spin density's size, which is 0.12 μB per atom, changes by −0.18% when squeezed and by +0.19% when stretched, so d ln m/d ln V is 0.09. The net moment doesn't change.", "Its elastic constants give a hydrostatic bulk modulus of 56.7 GPa instead, so the modulus and any slopes are rough.", "The remaining notes are on the crystal's structure and ground state.", "The crystal's relaxation moved far from the starting structure.", "The magnetic order is undecided, since the lowest states are too close to rank with confidence.", "Without a U, the gap in r²SCAN of a compound with moments on an open d shell can be several times too narrow."]}, "run_times": {"this_property": ["r²SCAN relaxation in a fixed cell, 8 runs (18 atoms, 160 k-points, spin-polarised): from 18 s (1 step) to 31 s (5 steps) on 16 vCPUs (AMD EPYC), summing to 3.2 min.", "r²SCAN single point with band energies, 3 runs (18 atoms, 160 k-points, bands at 39 k-points, spin-polarised): 15 to 17 s each on 16 vCPUs (AMD EPYC), summing to 49 s.", "Together these used 64 vCPU-minutes."]}}